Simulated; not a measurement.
{"formula": "TiCrMn2", "space_group": "Fm-3m", "property": "plasma frequency and Fermi velocity", "method": {"name": "r²SCAN", "program": "The DFT code and BoltzTraP2 26.3.1", "known_error": "In our tests on 28 metals, its plasma frequencies missed the measured ones by 13% in the median and were mostly too high, most of all in the magnets Fe and FeSn, at 1.7 and 2.6 times the measured."}, "notes": ["BoltzTraP2 interpolated the bands from 286 irreducible k-points. The sums over the Fermi surface are at 300 K, without spin–orbit coupling. The plasma frequency is Drude's, unscreened. All electrons are taken to have one mean free path λ, which isn't calculated. Correlations that make electrons heavier are left out.", "These are the figures of the magnetic order that is given, and can change much with that order.", "The remaining notes are on the crystal's structure and ground state.", "r²SCAN puts the magnetic metals Cr, Fe and Co too low in energy beside many of their compounds, so one that has been made can seem unstable, most of all where that element is among its competing phases.", "r²SCAN can give a metal moments that are too large, or that the real one lacks, and can choose the wrong order."], "structure": {"cell": {"a": 6.065}, "sites": [["Ti", "4a", 0, 0, 0], ["Cr", "4b", 0.5, 0.5, 0.5], ["Mn", "8c", 0.25, 0.25, 0.25]], "relaxed_in": "r²SCAN", "starting_structure": "a calculated one from the Alexandria database"}, "values": {"plasma_frequency_eV": 5.16, "rms_fermi_velocity_1e5_m_per_s": 4.18, "resistivity_times_mean_free_path_1e-16_ohm_m2": 9.09, "spin_polarisation_of_current_percent": 61}, "ground_state": {"method": "r²SCAN", "program": "dft", "energy_above_hull_meV_per_atom": 42, "magnetic_order": "ferrimagnetic"}, "notes_on_the_results": {"notes": ["The mean plasma frequency is 4.62 eV for the majority spin and 2.28 eV for the minority spin, which add in squares. In these sums the two spins have 0.31 and 0.51 states per eV and atom, with root-mean-square velocities of 6.09 and 2.35 × 10⁵ m/s. With one relaxation time, the current's spin polarisation is 61%, in favour of the majority spin."]}, "run_times": {"this_property": ["r²SCAN single point with band energies, 5 runs (4 atoms, 16×16×16 k-mesh, spin-polarised): from 14 s (bands at 56 k-points) to 31 s (bands at 320 k-points) on 4 vCPUs (AMD EPYC), summing to 1.9 min.", "BoltzTraP2, band interpolation and Boltzmann transport, 3 runs (4 atoms): from 19 s (10 bands, 120 irreducible k-points) to 22 s (9 bands, 56 irreducible k-points) on 4 vCPUs (AMD EPYC), summing to 60 s.", "Together these used 11 vCPU-minutes."]}}